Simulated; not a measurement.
{"material": "amorphous HfO₂ on GaN", "family": "amorphous insulators on GaN and silicon carbide", "design": {"channel": "GaN", "host": "Hf", "guest": null, "share": 0.5, "nitrogen": 0}, "what": "one cell of amorphous HfO₂", "formula": "Hf33O66", "method": "Quenched from the melt with the learned potential PET-MAD, which also gave the vibrations, and relaxed with its cell in r²SCAN (our DFT code). The gap with vibrations is from one snapshot, so its difference from the gap at rest is noisy. A gap is at Γ. It passes over one filled level for every 20 anions, and up to as many empty ones that are spread over fewer than ten atoms. The optical permittivity is from r²SCAN in VASP.", "check_against_measurements": {"summary": "Barriers for holes were compared with 18 photoemission values from three groups, mostly of simple oxides on GaN. A change of insulator within one group's values was 0.63 eV off, against 1.03 eV for predicting no change, but among the metal oxides alone it was hardly better than predicting no change. Barriers for electrons failed the same check (1.6 eV off, no better than no change), and oxynitrides, the interface's own dipole and the other properties are unchecked.", "properties": {"barrier for holes": {"bar": "missed, with an error in a change of 0.63 eV, where 0.5 was allowed and predicting no change gives 1.03", "least_change_taken_as_resolved": "0.65 eV"}}, "failed": {"barrier for electrons": "an error in a change of 1.63 eV, against a bar of 0.50 and 1.60 for predicting no change"}}, "caveats": ["The hybrid's gaps of these glasses can miss those of real films by about 2 eV either way. Silica's is 9.9 eV against a measured 8.9 (Afanas'ev and Stesmans, 2000), and MgO's barriers on GaN are 2.3 eV for holes and 0.1 for electrons, against a measured 1.2 and 2.8 (Supardan and colleagues, 2019)."], "caution": "Some of these results are doubtful; see the notes after them.", "quench_ps": 13.8, "partly_crystallised": false, "density_g_cm3": 9.299, "optical_permittivity_zz": 4.263, "gap_ev": {"r2scan": 4.5, "hse06": 5.603, "dielectric_dependent_pbe0": 6.218, "dielectric_dependent_pbe0_with_vibrations": 5.909}, "cations": {"Hf": {"anions_around": 6.515, "median_bond_angstrom": 2.102}}, "largest_force_left_ev_angstrom": 0.034, "structure_from_learned_potential": {"lattice_angstrom": [[10.801, 0.0, 0.0], [0.0, 10.801, 0.0], [0.0, 0.0, 10.801]], "sites_fractional": [["O", 0.1784, 0.8165, 0.1488], ["Hf", 0.0595, 0.1569, 0.0774], ["O", 0.2005, 0.7951, 0.4121], ["O", 0.7386, 0.9039, 0.2833], ["Hf", 0.5648, 0.7137, 0.5985], ["Hf", 0.237, 0.0032, 0.8601], ["O", 0.6277, 0.7402, 0.4118], ["Hf", 0.0322, 0.2079, 0.368], ["O", 0.7718, 0.4621, 0.8894], ["O", 0.1767, 0.0982, 0.2248], ["Hf", 0.0796, 0.6935, 0.7412], ["O", 0.1361, 0.3634, 0.6438], ["O", 0.3809, 0.3601, 0.5716], ["O", 0.6407, 0.4227, 0.3111], ["O", 0.3703, 0.9671, 0.9976], ["Hf", 0.6807, 0.5094, 0.0439], ["Hf", 0.4117, 0.5663, 0.8569], ["Hf", 0.7912, 0.0885, 0.2148], ["O", 0.8611, 0.4911, 0.1455], ["Hf", 0.2508, 0.4974, 0.585], ["O", 0.2019, 0.1767, 0.9599], ["O", 0.5774, 0.2155, 0.6319], ["O", 0.5158, 0.5445, 0.5061], ["Hf", 0.7211, 0.7942, 0.1128], ["O", 0.5802, 0.0077, 0.4824], ["O", 0.1006, 0.8554, 0.6372], ["O", 0.5044, 0.4666, 0.988], ["O", 0.4972, 0.2399, 0.3725], ["O", 0.8949, 0.7733, 0.807], ["O", 0.8662, 0.1397, 0.0528], ["O", 0.4176, 0.7287, 0.2726], ["O", 0.6214, 0.8714, 0.6971], ["Hf", 0.0346, 0.4791, 0.0616], ["O", 0.8341, 0.2395, 0.3088], ["O", 0.0651, 0.3116, 0.1987], ["O", 0.496, 0.2162, 0.0129], ["O", 0.721, 0.9474, 0.0034], ["O", 0.8834, 0.6107, 0.3914], ["O", 0.0532, 0.6206, 0.9407], ["Hf", 0.5178, 0.042, 0.6601], ["Hf", 0.2792, 0.2322, 0.6703], ["Hf", 0.5383, 0.2951, 0.1921], ["Hf", 0.5218, 0.5874, 0.3215], ["O", 0.3725, 0.153, 0.8052], ["O", 0.7084, 0.6867, 0.9518], ["O", 0.9382, 0.5385, 0.7205], ["Hf", 0.0815, 0.6479, 0.3854], ["O", 0.6943, 0.3245, 0.0745], ["Hf", 0.1215, 0.9274, 0.2985], ["Hf", 0.3381, 0.2987, 0.9662], ["O", 0.4292, 0.8197, 0.5167], ["O", 0.3309, 0.3972, 0.8097], ["O", 0.0939, 0.6129, 0.5674], ["O", 0.6122, 0.0556, 0.8348], ["O", 0.3497, 0.0984, 0.5458], ["O", 0.1055, 0.5577, 0.2192], ["O", 0.7507, 0.6836, 0.6042], ["Hf", 0.816, 0.7873, 0.4328], ["Hf", 0.5437, 0.039, 0.0108], ["O", 0.349, 0.2532, 0.185], ["O", 0.9822, 0.8099, 0.3437], ["O", 0.9003, 0.792, 0.1047], ["Hf", 0.7573, 0.9227, 0.819], ["O", 0.0732, 0.9879, 0.991], ["O", 0.5621, 0.6085, 0.7562], ["O", 0.3559, 0.9653, 0.3114], ["O", 0.9626, 0.1866, 0.5424], ["Hf", 0.9891, 0.0215, 0.6261], ["Hf", 0.9305, 0.3718, 0.6147], ["O", 0.4219, 0.4619, 0.233], ["O", 0.2472, 0.5334, 0.4035], ["O", 0.8598, 0.9184, 0.5462], ["O", 0.2704, 0.6222, 0.7267], ["O", 0.7613, 0.3987, 0.5224], ["Hf", 0.8318, 0.4374, 0.3331], ["O", 0.9891, 0.3914, 0.4247], ["Hf", 0.3653, 0.8094, 0.114], ["O", 0.3534, 0.9306, 0.7215], ["Hf", 0.7836, 0.6203, 0.7792], ["O", 0.967, 0.0474, 0.2632], ["O", 0.8487, 0.2787, 0.7459], ["O", 0.6047, 0.1103, 0.1882], ["O", 0.3771, 0.6919, 0.9828], ["O", 0.5406, 0.8815, 0.1401], ["Hf", 0.3305, 0.1472, 0.3468], ["Hf", 0.5297, 0.8958, 0.3531], ["Hf", 0.2645, 0.9113, 0.5545], ["Hf", 0.8204, 0.2797, 0.9218], ["O", 0.8858, 0.0363, 0.7778], ["Hf", 0.5701, 0.3472, 0.5117], ["O", 0.9922, 0.3207, 0.9664], ["O", 0.15, 0.0935, 0.7135], ["O", 0.1653, 0.8208, 0.8591], ["O", 0.2258, 0.4273, 0.0542], ["O", 0.6466, 0.6353, 0.1842], ["Hf", 0.0535, 0.8025, 0.0111], ["O", 0.2092, 0.2799, 0.3945], ["Hf", 0.2386, 0.4144, 0.2511], ["O", 0.1326, 0.0333, 0.4575]]}, "structure_after_r2scan": {"lattice_angstrom": [[10.706, -0.16, 0.021], [-0.16, 10.579, -0.614], [0.021, -0.614, 10.99]], "sites_fractional": [["O", 0.1589, 0.8413, 0.1308], ["Hf", 0.0477, 0.164, 0.0468], ["O", 0.1727, 0.8018, 0.3937], ["O", 0.7094, 0.8874, 0.2864], ["Hf", 0.5415, 0.7157, 0.6183], ["Hf", 0.2399, 0.0018, 0.8592], ["O", 0.628, 0.7389, 0.4367], ["Hf", 0.0444, 0.2201, 0.3577], ["O", 0.7581, 0.4243, 0.8721], ["O", 0.0324, 0.0782, 0.2056], ["Hf", 0.0464, 0.7316, 0.7042], ["O", 0.1505, 0.3921, 0.6348], ["O", 0.3902, 0.3492, 0.5765], ["O", 0.6439, 0.4217, 0.3269], ["O", 0.3715, 0.9552, 0.9811], ["Hf", 0.6742, 0.4854, 0.0384], ["Hf", 0.4149, 0.5662, 0.8495], ["Hf", 0.8222, 0.0611, 0.2148], ["O", 0.8786, 0.4886, 0.1812], ["Hf", 0.2888, 0.5053, 0.5547], ["O", 0.2191, 0.1772, 0.9663], ["O", 0.5979, 0.2383, 0.6497], ["O", 0.5231, 0.5388, 0.5107], ["Hf", 0.7041, 0.7902, 0.1047], ["O", 0.5712, 0.0117, 0.4978], ["O", 0.0678, 0.8874, 0.6148], ["O", 0.5077, 0.4541, 0.9563], ["O", 0.5253, 0.2253, 0.3842], ["O", 0.8993, 0.7829, 0.8293], ["O", 0.8578, 0.1254, 0.0472], ["O", 0.4227, 0.7249, 0.2581], ["O", 0.5711, 0.8961, 0.7097], ["Hf", 0.0382, 0.4727, 0.0813], ["O", 0.8531, 0.2397, 0.3056], ["O", 0.0892, 0.3058, 0.1908], ["O", 0.4916, 0.1991, 0.0283], ["O", 0.6841, 0.8822, 0.946], ["O", 0.8702, 0.6274, 0.4408], ["O", 0.0272, 0.6205, 0.9927], ["Hf", 0.5157, 0.0736, 0.6713], ["Hf", 0.2671, 0.2539, 0.683], ["Hf", 0.5564, 0.2681, 0.203], ["Hf", 0.5145, 0.5815, 0.3228], ["O", 0.382, 0.1637, 0.8], ["O", 0.7561, 0.6495, 0.978], ["O", 0.9401, 0.5577, 0.7114], ["Hf", 0.0606, 0.6383, 0.3887], ["O", 0.6991, 0.3136, 0.0749], ["Hf", 0.0726, 0.9141, 0.2901], ["Hf", 0.3627, 0.3058, 0.9622], ["O", 0.4106, 0.8117, 0.5038], ["O", 0.3128, 0.4008, 0.8164], ["O", 0.1372, 0.6315, 0.5598], ["O", 0.6473, 0.0926, 0.8463], ["O", 0.3475, 0.1025, 0.56], ["O", 0.1309, 0.5502, 0.2394], ["O", 0.7312, 0.7259, 0.67], ["Hf", 0.8121, 0.8218, 0.4288], ["Hf", 0.554, 0.0203, 0.0009], ["O", 0.3578, 0.2254, 0.215], ["O", 0.9565, 0.765, 0.3078], ["O", 0.8814, 0.8765, 0.1106], ["Hf", 0.7524, 0.9101, 0.7761], ["O", 0.076, 0.9875, 0.9551], ["O", 0.5809, 0.5993, 0.772], ["O", 0.3748, 0.9747, 0.2969], ["O", 0.9882, 0.2014, 0.5277], ["Hf", 0.9653, 0.0747, 0.651], ["Hf", 0.9507, 0.382, 0.6132], ["O", 0.4565, 0.4379, 0.1914], ["O", 0.3261, 0.5323, 0.381], ["O", 0.8268, 0.9366, 0.593], ["O", 0.3654, 0.6302, 0.6848], ["O", 0.7748, 0.4001, 0.536], ["Hf", 0.8307, 0.441, 0.3478], ["O", 0.0032, 0.4202, 0.4262], ["Hf", 0.3521, 0.8167, 0.1204], ["O", 0.3197, 0.9246, 0.7062], ["Hf", 0.7754, 0.6042, 0.798], ["O", 0.9091, 0.9912, 0.3692], ["O", 0.8925, 0.2582, 0.7287], ["O", 0.6396, 0.092, 0.1691], ["O", 0.3641, 0.6849, 0.9855], ["O", 0.5356, 0.8736, 0.1204], ["Hf", 0.3436, 0.152, 0.3764], ["Hf", 0.5237, 0.8868, 0.3642], ["Hf", 0.2543, 0.9184, 0.5388], ["Hf", 0.8049, 0.233, 0.8973], ["O", 0.8825, 0.054, 0.8114], ["Hf", 0.5861, 0.3527, 0.523], ["O", 0.9773, 0.3142, 0.9675], ["O", 0.1403, 0.1149, 0.7213], ["O", 0.1525, 0.7888, 0.8402], ["O", 0.2393, 0.4224, 0.057], ["O", 0.6436, 0.6288, 0.1814], ["Hf", 0.0214, 0.8072, 0.9913], ["O", 0.2193, 0.3009, 0.3942], ["Hf", 0.2651, 0.4022, 0.2391], ["O", 0.1641, 0.0563, 0.4065]]}, "notes_on_the_results": {"known_limit": "Against 12 measured cases on GaN and SiC, ten of this method's conduction edges were within about 0.8 eV, as often high as low. MgO's was about 3 eV too low, and that of an oxide of Al and Ti 1.5 eV too high. So a change in the barrier for electrons between insulators was no better than predicting none. "}, "run_times": ["r²SCAN and HSE06 on the channel's crystal in our DFT code (4 atoms): 11 s on 16 vCPUs (Intel Xeon).", "melt, quench and vibrations of the glass with PET-MAD, 6 runs (99 atoms): 858 to 1,550 s each on 4 vCPUs (AMD EPYC, Intel Xeon).", "r²SCAN relaxation of the glass in our DFT code, 6 runs (99 atoms): 121 to 575 s each on 16 vCPUs (AMD EPYC, Intel Xeon).", "levels of the glass in our DFT code, once with HSE06 and twice with dielectric-dependent PBE0, 6 runs (99 atoms): 457 to 883 s each on 16 vCPUs (AMD EPYC, Intel Xeon).", "melt and quench of the insulator on the channel with PET-MAD, 10 runs (282 atoms): 801 to 1,648 s each on 16 vCPUs (AMD EPYC, Intel Xeon).", "r²SCAN relaxation of the stack in our DFT code, 10 runs (372 atoms): 366 to 898 s each on 16 vCPUs (AMD EPYC, Intel Xeon)."]}